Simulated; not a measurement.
{"formula": "InTe", "space_group": "R-3m", "property": "Bader charges", "method": {"name": "r²SCAN+rVV10, with Bader's analysis of the density", "program": "our DFT code", "known_error": "In our tests on over 100 crystals, our DFT code's and VASP's mean charges of an element differed by 0.01 e in the median, and by about 0.3 e at most, in perchlorates, where our DFT code's match a calculation with all the electrons."}, "notes": ["A Bader charge is not an oxidation state: in a salt it's usually smaller, and in an alloy it also counts how the atoms share the space.", "Our own script averages the atoms' charges, and gives any maximum of the density on a bond between two like atoms of a non-metal or metalloid to those atoms.", "The values leave out spin–orbit coupling.", "The remaining notes are on the crystal's structure and ground state.", "Without spin–orbit coupling, a narrow gap in r²SCAN+rVV10 of a compound of Sb, Te, Hg or Tl can be too wide as well as too narrow."], "structure": {"cell": {"a": 4.317, "c": 26.71}, "sites": [["In", "6c", 0, 0, 0.052], ["Te", "6c", 0, 0, 0.2298]], "relaxed_in": "r²SCAN+rVV10", "starting_structure": "a calculated one from the Alexandria database"}, "values": {"mean_charges_e": {"In": 0.57, "Te": -0.57}, "mean_basin_volumes_Å3": {"In": 27.5, "Te": 44.3}}, "ground_state": {"method": "r²SCAN+rVV10", "program": "our DFT code", "energy_above_hull_meV_per_atom": 0, "magnetic_order": "none"}, "run_times": {"this_property": ["Our DFT code, r²SCAN+rVV10 single point with Bader charges (4 atoms, 338 k-points): 9 s on 4 vCPUs (AMD EPYC)."]}}